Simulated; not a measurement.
{"title": "HCl breaking the Ge–N back bond of (*N)₂GeF₂, on β-Si₃N₄(0001) with 6.0 NH₂ and 6.0 NH per nm² (after 1 HF)", "sort": "cleavage of a back bond", "process": "chemical etching, by neutral molecules or atoms in a vacuum, with no ions, light or solvent", "equation": "(*N)₂GeF₂ + HCl(g) → (*N)GeClF₂ + *NH", "notation": "A star marks an atom that is bound to the rest of the solid, a dot a dangling bond, and (g) one molecule or atom in the gas.", "surface": "β-Si₃N₄(0001) with 6.0 NH₂ and 6.0 NH per nm². Ge took the place of the reacting Si atom. On the reacting Ge atom, F took the place of NH₂. The surface had already been through (*N)₂(*NH)GeF + HF(g) → (*N)₂GeF₂···*NH₂. Each earlier step gave the lowest such product that a search found, whatever its barrier. The reacting atom also has a dative bond to *NH₂, which the step's equation leaves out.", "molecules": ["HCl, hydrogen chloride"], "series": [{"series": "A molecule breaks one of a surface atom's bonds (the proton's relay: none; the surface: β-Si₃N₄(0001) with 6.0 NH₂ and 6.0 NH per nm²; the site: 1; the bond: to *N (a back bond); the atom's end groups: F₂; the atom's bonds to the solid: 2; the earlier steps: 1 × HF; the reacting element: Ge)", "what_changes": "the etchant", "here": "HCl"}, {"series": "A molecule breaks one of a surface atom's bonds (the etchant: HCl; the proton's relay: none; the surface: β-Si₃N₄(0001) with 6.0 NH₂ and 6.0 NH per nm²; the site: 1; the bond: to *N (a back bond); the atom's end groups: F₂; the atom's bonds to the solid: 2; the earlier steps: 1 × HF)", "what_changes": "the reacting element", "here": "Ge"}, {"series": "A molecule breaks one of a surface atom's bonds (the etchant: HCl; the proton's relay: none; the surface: β-Si₃N₄(0001) with 6.0 NH₂ and 6.0 NH per nm²; the site: 1; the atom's end groups at first: F; the reacting element: Ge; the kind of bond: one to the solid; the earlier steps' gas: HF)", "what_changes": "the number of earlier steps on that atom", "here": "1, (*N)₂GeF₂, bond to *N (a back bond)"}], "method": {"slab": "The slab was cut from the bulk crystal, with five atomic planes. Its lowest layers are held at the bulk's places, and their cut bonds are capped with H. Its top was annealed with the learned potential PET-MAD-S 1.6, and r²SCAN+rVV10 then chose among several forms. For this record DFT relaxed all but the 60 held atoms of the slab's 159 (GeSi₄₄N₆₈H₄₄F₂), in a periodic cell of 13.16 by 13.16 Å at 120° (1.50 nm²) that is 25 Å high. The cell's sides and the held atoms' places were set beforehand, with our DFT code, another plane-wave PAW code.", "dft": "Plane-wave PAW DFT in VASP 6.6.1, with a cutoff of 500 eV, the Γ point alone, Gaussian smearing of 0.01 eV and a dipole correction. Each gas is one molecule in a box, at the same cutoff. The PAW datasets are VASP's Cl_h, F_GW_new, Ge_d, H_GW, N_GW_new and Si, whose projectors are applied in real space on slabs. Structures were converged on r²SCAN+rVV10's own forces, to 0.03 eV/Å unless a doubt says otherwise, by our optimiser, in which a learned potential only chooses the next point. A few later relaxations took BFGS steps instead. Each energy is then a single point from a fresh start, with its total moment held at a whole number. Where a closed shell on a slab had orbitals that polarise easily, or a narrow gap, a start with opposed moments was tried too, and a triplet if that won, if the gap was narrow or, in r²SCAN+rVV10, if one atom had filled and empty levels close together. A molecule with a small gap was tried at other total moments. Other methods began from r²SCAN+rVV10's moments, and on a slab kept an open shell's total. The lowest state is given, and that search can miss a lower one. The values in HSE06-D3(BJ), rev-vdW-DF2 and RPBE are such single points on r²SCAN+rVV10's structures, and not those methods' own minima or saddles. RPBE has no dispersion term, so can put a state that dispersion binds, as it does a large adsorbed molecule, far too high. Short launches in RPBE start each run, seed its spins, and print the charges of r²SCAN+rVV10's orbitals, which they then hold still. Their energies and forces, of which VASP can warn, aren't used. HSE06's exact exchange is on VASP's coarser grid (PRECFOCK = Fast), which by an estimate puts about 1% of such cases off by 0.02 to 0.05 eV, or over 10% of a small value.", "search": "Paths were searched with the potential PET-MAD (PET-MAD-S 1.6, learned from r²SCAN without spin), with D3(BJ) added. From 2 choices of reacting atoms it relaxed 162 poses with the bonds half made, tried to climb from 14 of them to saddles, and drove the bonds from 42 other starts, and found 8 paths, repeats included. 3 of the lowest paths were then tried in DFT. The record gives one that runs downhill from the gas if there is one, and otherwise the lowest, preferring those without side reactions. Each saddle has a negative curvature in DFT, and was followed down on both sides. A lower path, or another reaction altogether, may exist. Any barrier between the gas and the path's start wasn't searched for in DFT. Beside those counts, a second search from 24 new starts, with another learned potential, offered DFT no further path. The lowest product was also sought by a second search, from new starts. Adsorbed forms were then sought again, by 228 relaxations on PET-MAD, this time also keeping those in which a proton passes to a base. Some began on the nearby NH₂ groups, which was only tried for hydrogen halides. DFT relaxed 2 of the new forms, which gave the adsorbed complex.", "zero_point_terms": "They are harmonic, from the vibrations of 12 atoms at and around the reacting bonds, with all the others held. DFT's are from central differences of 0.03 Å, which soften the turning of an X–H, so that a free H₂'s or HF's reads up to about 200i cm⁻¹. "}, "known_errors": ["Where 17 saddles from the same search were set against experiments, mostly for small molecules on silicon and metals, r²SCAN+rVV10's energy from the gas was off by 0.38 eV on average (70% of their mean size), and too low in 16. Against seven measured activation energies of eliminations from silanes, halodisilanes and germanes in the gas, r²SCAN+rVV10 with zero-point terms was off by 0.18 eV on average (8%), and missed our mark on the changes between like reactions (0.28 eV off, or about 100% of their mean size). On those molecules ωB97M-V (7%) and CCSD(T) (5%) met our marks. The highest step of one atom's removal didn't predict the measured activation energies of eight whole etches of Si and SiO₂, and missed our mark. Three of those, all by halogens or their atoms, had a stage for which no path to a stable product was found, and the other five were off by 0.8 eV on average (about 80%). These checks, and any counts of repeated searches, are from calculations in our DFT code, another code. The quickest 26 of 28 steps that were searched afresh in both codes had the same sort of outcome, though in one a search found only a part of the path. Their r²SCAN+rVV10 barriers and other energies differed by a mean 0.018 eV (under 2%), and by at most 0.05 eV but for two reaction energies (0.13 and 0.28 eV), whose searches probably found different products. The other 2 weren't compared.", "In a random 44 steps with a whole barrier, a harder search from another seed moved that by a mean 0.04 eV (3%), and lowered no highest saddle by over 0.05 eV, but in two it found only a barrier 0.3 or 0.5 eV (5 or 48%) higher. Of eight with a partial or stray path, it lowered one by 1.05 eV (75% of those barriers' mean). Of 11 with no barrier, it gave a saddle in one. ", "Energies are electronic ones, extrapolated to no smearing, with no zero-point, thermal or entropy terms and no spin–orbit coupling. They hold for this slab and coverage, and the slab's size wasn't varied for this case.", "A lower adsorbed form may still lie nearby. ", "A surface that earlier steps prepared may not be in its lowest form. "], "doubts": ["The crystal's own narrow channels run straight through the slab, to its held back."], "reacting_bonds": {"mechanism_searched": "The reacting Ge atom gains Cl, and the N atom from which it parts gains H.", "site_and_mechanism": "directly", "bonds_to_form": ["Ge85–Cl160", "N94–H161"], "bonds_to_break": ["Cl160–H161", "Ge85–N94"]}, "outcome": "The path reached no stable product. The atoms had to be dragged into the product's bonding, and fell out of it when they were let go. Any saddle among the states only leads to an intermediate on the way. But a separate search did find a product that holds, to which no path is given.", "values": [{"quantity": "barrier", "definition": "The path reached no stable product, so the barrier is unknown.", "eV": null}, {"quantity": "adsorption energy", "definition": "The energy of the adsorbed complex less that of the reactants apart. It's negative where the gas binds, and includes a proton's move to a base. Only places near the reacting sites were searched.", "eV": {"r²SCAN+rVV10": -1.17, "HSE06-D3(BJ)": -1.22, "rev-vdW-DF2": -1.12, "RPBE": -0.67}, "agreement": "The slab's 3 methods with dispersion agree on the sign, and span 0.10 eV, or 9% of r²SCAN+rVV10's value. RPBE, without dispersion, has the same sign as r²SCAN+rVV10.", "zero_point_term_to_add_eV": {"r²SCAN+rVV10": 0.16}}, {"quantity": "reaction energy to the lowest product found", "definition": "The same equation's energy, to the lowest product found, which was built from another form of it by exchanging the places of unlike groups on one or two atoms, and relaxed by DFT. No path to that product was calculated. Its route or site: directly. In it N79 is bonded to H161, Si43 and Si67; Ge85 is bonded to F157, F158, N94, N148 and Cl160; Cl160 is bonded to Ge85; H161 is bonded to N79. The lowest product also has Ge85–N148 formed, and Ge85–N99 parted, which its energy includes.", "eV": {"r²SCAN+rVV10": -1.01, "HSE06-D3(BJ)": -0.93, "rev-vdW-DF2": -0.97, "RPBE": -0.78}, "agreement": "The slab's 3 methods with dispersion agree on the sign, and span 0.08 eV, or 8% of r²SCAN+rVV10's value. RPBE, without dispersion, has the same sign as r²SCAN+rVV10."}], "notes": ["In the adsorbed complex a proton is already shared or has passed to a base, and no other bond has changed. That is the lowest state found before the highest saddle.", "No rate is given, since the barrier or the vibrations that were calculated don't support one."], "states": {"about": "All of these are r²SCAN+rVV10's, unless a key names another method. An atom's number is its place in the cell, and a bonded neighbour is any atom within about 1.3 times the sum of the covalent radii, which at a saddle can be a mere contact. Energies count from the surface before the step, with any arriving gas far away. An imaginary wavenumber is from DFT's curvature along a direction that the optimiser's model gave, so its size is roughly a lower limit. Stiff vibrations are the harmonic ones above 1300 cm⁻¹, of the atoms around the reacting bonds alone. A slab's gap and edges are those of the whole thin slab at its k-points, surface states and underside included, so they aren't the material's own. Where a molecule has no bound empty level, its LUMO is a state of its box. The dipole is the whole cell's, and is positive where its positive end is on top. Bader's charges are from VASP's smooth valence density, in basins that critic2 found, and in tests lay up to 0.23 e from those of our DFT code (about 6% of Si's, and 10% of H's). ", "in_order": [{"state": "the surface before the step", "is": "a minimum", "lengths_Å": {"Ge85–N94": 1.82}, "stiff_vibrations_per_cm": [1625, 2919, 3104], "bonded_neighbours_Å": {"Ge85": "N94 1.82, N79 1.90, N99 1.97, F157 1.83, F158 1.83", "N94": "Si91 1.72, Si88 1.73, Ge85 1.82"}, "bader_charges_e": {"Ge85": 2.38, "N94": -2.09}, "gap_eV": {"r²SCAN+rVV10": 3.93, "HSE06-D3(BJ)": 4.49}, "band_edges_from_the_vacuum_eV": {"r²SCAN+rVV10": {"highest_filled": -4.73, "lowest_empty": -0.8}, "HSE06-D3(BJ)": {"highest_filled": -5.33, "lowest_empty": -0.84}}, "dipole_e_Å": 0.35}, {"state": "the arriving gas", "is": "a molecule of HCl", "lengths_Å": {"Cl160–H161": 1.28}, "stiff_vibrations_per_cm": [2979], "bonded_neighbours_Å": {"Cl160": "H161 1.28", "H161": "Cl160 1.28"}, "bader_charges_e": {"Cl160": -0.3, "H161": 0.3}, "homo_lumo_gap_eV": {"r²SCAN+rVV10": 7.79, "HSE06-D3(BJ)": 8.3}}, {"state": "the adsorbed complex", "is": "a minimum off the path, the lowest that was found before the step's heavy atoms react, which may lie at another site", "energy_eV": -1.17, "lengths_Å": {"Cl160–H161": 3.48, "H161–N149": 1.03, "Cl160–H152": 1.92}, "stiff_vibrations_per_cm": [1623, 2704, 3068, 3106], "bonded_neighbours_Å": {"N149": "H155 1.02, H161 1.03, H152 1.08, Si92 1.81", "H152": "N149 1.08", "Cl160": "none", "H161": "N149 1.03"}, "bader_charges_e": {"N149": -1.59, "H152": 0.54, "Cl160": -0.78, "H161": 0.52, "sum over the atoms from the gas": -0.25}, "gap_eV": {"r²SCAN+rVV10": 4.23, "HSE06-D3(BJ)": 4.95}, "dipole_e_Å": -0.42, "other_bonds_since_the_reactants": "N149–H161 formed"}, {"state": "the path's start", "is": "a minimum", "energy_eV": -0.53, "lengths_Å": {"Ge85–Cl160": 3.82, "N94–H161": 3.02, "Cl160–H161": 1.32, "Ge85–N94": 1.86}}, {"state": "saddle 1", "is": "a saddle", "energy_eV": -0.37, "lengths_Å": {"Ge85–Cl160": 3.92, "N94–H161": 2.27, "Cl160–H161": 1.3, "Ge85–N94": 1.89}, "angles_deg": {"H161–Cl160–Ge85": 20, "N94–Ge85–Cl160": 63, "Cl160–H161–N94": 155, "Ge85–N94–H161": 82}, "imaginary_wavenumber_per_cm": 235, "stiff_vibrations_per_cm": [1642, 2652, 3041, 3113], "bonded_neighbours_Å": {"Ge85": "F157 1.84, F158 1.84, N79 1.84, N94 1.89, N99 1.96", "N94": "Si91 1.74, Si88 1.76, Ge85 1.89", "Cl160": "H161 1.30", "H161": "Cl160 1.30"}, "bader_charges_e": {"Ge85": 2.36, "N94": -2.06, "Cl160": -0.38, "H161": 0.36, "sum over the atoms from the gas": -0.03}, "gap_eV": {"r²SCAN+rVV10": 4.05, "HSE06-D3(BJ)": 4.64}, "dipole_e_Å": 0.13}, {"state": "intermediate 1", "is": "a minimum", "energy_eV": -0.62, "lengths_Å": {"Ge85–Cl160": 3.69, "N94–H161": 1.1, "Cl160–H161": 1.92, "Ge85–N94": 2.0}}, {"state": "saddle 2", "is": "a saddle", "energy_eV": -0.56, "lengths_Å": {"Ge85–Cl160": 3.09, "N94–H161": 1.07, "Cl160–H161": 2.0, "Ge85–N94": 2.03}, "angles_deg": {"H161–Cl160–Ge85": 48, "N94–Ge85–Cl160": 68, "Cl160–H161–N94": 153, "Ge85–N94–H161": 89}, "stiff_vibrations_per_cm": [1633, 2647, 2918, 3067], "bonded_neighbours_Å": {"Ge85": "F157 1.80, F158 1.81, N79 1.85, N99 1.94, N94 2.03", "N94": "H161 1.07, Si91 1.83, Si88 1.83, Ge85 2.03", "Cl160": "none", "H161": "N94 1.07"}, "bader_charges_e": {"Ge85": 2.38, "N94": -1.93, "Cl160": -0.76, "H161": 0.5, "sum over the atoms from the gas": -0.26}, "gap_eV": {"r²SCAN+rVV10": 4.16, "HSE06-D3(BJ)": 4.98}, "dipole_e_Å": -0.46}, {"state": "intermediate 2", "is": "a minimum", "energy_eV": -0.63, "lengths_Å": {"Ge85–Cl160": 2.59, "N94–H161": 1.04, "Cl160–H161": 2.27, "Ge85–N94": 2.09}, "stiff_vibrations_per_cm": [1621, 2907, 3203, 3222], "bonded_neighbours_Å": {"Ge85": "F158 1.81, F157 1.81, N79 1.90, N99 1.94, N94 2.09, Cl160 2.59", "N94": "H161 1.04, Si88 1.83, Si91 1.83, Ge85 2.09", "Cl160": "Ge85 2.59", "H161": "N94 1.04"}, "bader_charges_e": {"Ge85": 2.37, "N94": -1.9, "Cl160": -0.71, "H161": 0.47, "sum over the atoms from the gas": -0.24}, "gap_eV": {"r²SCAN+rVV10": 4.0, "HSE06-D3(BJ)": 4.79}, "dipole_e_Å": -0.12}, {"state": "the path's end", "is": "no minimum, but the point to which the atoms were dragged", "energy_eV": -0.32, "lengths_Å": {"Ge85–Cl160": 2.39, "N94–H161": 1.02, "Cl160–H161": 2.45, "Ge85–N94": 2.52}}]}, "structures": {"about": "Positions in Å of the reacting groups and the atoms that hold them, with the vacuum along +z. The minima and saddles are r²SCAN+rVV10's. The slab is periodic in its plane, so two bonded atoms may be printed a cell apart.", "the path's start": "N79 1.92 1.32 11.57; Ge85 1.53 2.03 13.22; Si88 3.89 4.03 13.03; Si91 1.16 5.16 13.03; N94 2.17 3.77 13.24; N99 -0.34 2.59 13.01; F157 2.87 1.46 14.43; F158 0.68 0.80 14.27; Cl160 2.23 3.00 16.85; H161 2.54 2.24 15.81", "saddle 1": "N79 1.92 1.32 11.57; Ge85 1.52 2.00 13.23; Si88 3.89 4.03 13.04; Si91 1.16 5.16 13.04; N94 2.17 3.77 13.30; N99 -0.34 2.60 13.01; F157 2.83 1.42 14.38; F158 0.62 0.74 14.22; Cl160 2.11 3.53 16.78; H161 2.28 3.29 15.52", "saddle 2": "N79 1.90 1.31 11.57; Ge85 1.43 1.88 13.27; Si88 3.94 4.03 13.03; Si91 1.10 5.23 13.03; N94 2.16 3.77 13.36; N99 -0.36 2.60 13.05; F157 2.80 1.25 14.25; F158 0.51 0.52 14.03; Cl160 1.35 3.01 16.14; H161 2.10 3.73 14.42"}, "run_times": ["r²SCAN+rVV10 relaxation in VASP, with the learned potential PET-MAD choosing the steps (157 atoms): 821 s on 16 vCPUs (Intel Xeon).", "r²SCAN+rVV10 single point in VASP, after a rough start in RPBE, 21 runs (157 to 161 atoms): 324 to 507 s each on 32 vCPUs (AMD EPYC, Intel Xeon).", "search for the lowest product with the learned potential PET-MAD and D3(BJ), 4 runs (159 to 161 atoms): 429 to 1,023 s each on 16 vCPUs (AMD EPYC, Intel Xeon).", "r²SCAN+rVV10 relaxation in VASP, with the learned potential PET-MAD choosing the steps, 15 runs (157 to 161 atoms): 324 to 1,741 s each on 32 vCPUs (AMD EPYC, Intel Xeon).", "r²SCAN+rVV10 relaxation of a molecule in VASP, with the learned potential PET-MAD choosing the steps, 2 runs (2 atoms): 57 to 112 s each on 8 vCPUs (AMD EPYC).", "r²SCAN+rVV10 single point of a molecule in VASP, after a rough start in RPBE, 2 runs (2 atoms): 91 to 94 s each on 8 vCPUs (AMD EPYC).", "relaxations with the learned potential PET-MAD and D3(BJ) (159 atoms): 868 s on 8 vCPUs (AMD EPYC).", "search for the step's paths with the learned potential PET-MAD and D3(BJ) (161 atoms): 13,750 s on 16 vCPUs (AMD EPYC).", "starts for a second search with the learned potential PET-MAD and D3(BJ) (161 atoms): 368 s on 8 vCPUs (AMD EPYC).", "searches for saddles and their ends with a learned potential, and not DFT (161 atoms): 96 s on one shared H100.", "r²SCAN+rVV10 search for saddles and their ends in VASP, with the learned potential PET-MAD choosing the steps (161 atoms): 11,282 s on 32 vCPUs (AMD EPYC).", "first guesses at the step's saddles with the learned potential PET-MAD and D3(BJ) (161 atoms): 485 s on 16 vCPUs (AMD EPYC).", "relaxations with a learned potential, and not DFT (161 atoms): 67 s on one shared H100.", "checks of the proposed structures with the learned potential PET-MAD and D3(BJ) (161 atoms): 32 s on 8 vCPUs (AMD EPYC).", "r²SCAN+rVV10 relaxation in VASP, by BFGS steps (161 atoms): 1,669 s on 32 vCPUs (AMD EPYC).", "rev-vdW-DF2 single point in VASP, after a rough start in RPBE, 7 runs (159 to 161 atoms): 257 to 556 s each on 16 vCPUs (AMD EPYC, Intel Xeon).", "RPBE single point in VASP, after a rough start in RPBE, 7 runs (159 to 161 atoms): 219 to 769 s each on 16 vCPUs (AMD EPYC, Intel Xeon).", "HSE06-D3(BJ) single point in VASP, after a rough start in RPBE, 7 runs (159 to 161 atoms): 557 to 845 s each on 32 vCPUs (AMD EPYC, Intel Xeon).", "rev-vdW-DF2 single point of a molecule in VASP, after a rough start in RPBE (2 atoms): 48 s on 8 vCPUs (AMD EPYC).", "RPBE single point of a molecule in VASP, after a rough start in RPBE (2 atoms): 26 s on 8 vCPUs (AMD EPYC).", "HSE06-D3(BJ) single point of a molecule in VASP, after a rough start in RPBE (2 atoms): 37 s on 8 vCPUs (AMD EPYC).", "r²SCAN+rVV10 force constants by finite differences in VASP, 6 runs (159 to 161 atoms): 4,951 to 10,232 s each on 32 vCPUs (AMD EPYC, Intel Xeon).", "r²SCAN+rVV10 force constants by finite differences in VASP (2 atoms): 359 s on 8 vCPUs (AMD EPYC).", "search for adsorbed complexes with the learned potential PET-MAD and D3(BJ), 2 runs (161 atoms): 860 to 1,846 s each on 16 vCPUs (AMD EPYC, Intel Xeon)."]}